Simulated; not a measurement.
{"formula": "Mn3Fe3Si2", "space_group": "R3m", "property": "phonon spectrum", "method": {"name": "harmonic phonons by finite displacements in r²SCAN", "program": "The DFT code for the forces and phonopy 4.13 for the interpolation, with our own scripts for the force constants and sums", "known_error": "In our tests on crystals that r²SCAN makes magnetic metals, the highest optical frequency at Γ, without any longitudinal shift, was typically 4% from the measured one and at worst 19% (12 crystals), but it gave a stable ferromagnet (hcp Co) a large imaginary mode in two programs."}, "notes": ["The force constants are from frozen waves at 8 distinct wavevectors, on a superlattice that is at least 16 Å across.", "The electrons are smeared by 0.15 eV, which weakens any anomaly that comes from the Fermi surface.", "The sums over the modes are given whether or not the crystal survives to each temperature, and leave out anharmonicity, thermal expansion, the electrons' part and the spins' part.", "The k-points can move a metal's low modes far: in our tests a denser mesh raised one by half in one metal, and made a large imaginary one real in another.", "An instability that the Fermi surface causes between the calculated wavevectors could be missed, as could a weak one to a uniform strain.", "The Debye temperature is that of a Debye spectrum with the same mean frequency, and can lie far from the usual one, which rests on the sound waves.", "The dispersion's lines are in the reciprocal axes of the conventional cell, and run from Γ up to the wave that doubles the primitive cell. A point with * is interpolated, which is least sure for the lowest branches, and can make a real mode imaginary.", "Wavevectors q are in the reciprocal axes of the conventional cell.", "The remaining notes are on the crystal's structure and ground state.", "r²SCAN puts the magnetic metals Cr, Fe and Co too low in energy beside many of their compounds, so one that has been made can seem unstable, most of all where that element is among its competing phases.", "r²SCAN can give a metal moments that are too large, or that the real one lacks, and can choose the wrong order.", "r²SCAN's large moments on Mn made several metals' volumes over 5% too large in our tests."], "caution": "The crystal's structure or ground state is in some doubt; see the notes after the results.", "values": {"has_imaginary_modes": false, "highest_frequency_cm-1": 364, "optical_frequencies_at_gamma_cm-1": [131, 131, 153, 153, 204, 226, 235, 235, 239, 242, 251, 251, 257, 288, 288, 305, 333, 333, 346, 355, 355], "frequencies_at_zone_boundary_cm-1": {"q = (0, 0, 3/2)": [67, 67, 74, 74, 147, 164, 191, 195, 195, 202, 210, 210, 265, 269, 269, 276, 276, 289, 321, 334, 336, 336, 356, 356], "q = (0, 1/2, 1)": [108, 117, 126, 128, 152, 154, 187, 196, 212, 212, 222, 233, 247, 250, 262, 265, 288, 292, 298, 309, 336, 339, 360, 364], "q = (1/2, 0, 1/2)": [113, 123, 128, 136, 145, 158, 179, 185, 203, 210, 218, 229, 245, 254, 264, 276, 282, 286, 314, 319, 334, 339, 351, 362]}, "dispersion_cm-1": {"(ζ, 0, 0)": {"ζ = 0": [0, 0, 0, 131, 131, 153, 153, 204, 226, 235, 235, 239, 242, 251, 251, 257, 288, 288, 305, 333, 333, 346, 355, 355], "ζ = 3/8*": [87, 102, 123, 145, 155, 161, 165, 197, 203, 213, 216, 217, 247, 252, 265, 277, 288, 289, 308, 330, 333, 336, 350, 362], "ζ = 3/4": [69, 117, 122, 134, 142, 157, 166, 168, 183, 220, 224, 232, 243, 249, 269, 281, 288, 294, 316, 330, 337, 339, 348, 359], "ζ = 9/8*": [25, 85, 89, 125, 125, 162, 175, 187, 199, 207, 215, 230, 251, 258, 268, 282, 287, 288, 318, 329, 335, 342, 353, 357], "ζ = 3/2": [108, 117, 126, 128, 152, 154, 187, 196, 212, 212, 222, 233, 247, 250, 262, 265, 288, 292, 298, 309, 336, 339, 360, 364]}, "(ζ, ζ, 0)": {"ζ = 0": [0, 0, 0, 131, 131, 153, 153, 204, 226, 235, 235, 239, 242, 251, 251, 257, 288, 288, 305, 333, 333, 346, 355, 355], "ζ = 1/6*": [34, 113, 116, 125, 154, 165, 182, 183, 195, 203, 210, 232, 246, 261, 269, 279, 282, 292, 315, 327, 335, 341, 350, 358], "ζ = 1/4": [64, 121, 132, 141, 162, 168, 175, 177, 214, 218, 229, 233, 235, 247, 257, 262, 283, 298, 314, 326, 335, 341, 353, 357], "ζ = 1/3*": [91, 111, 119, 138, 178, 182, 186, 190, 209, 211, 214, 219, 245, 256, 259, 270, 282, 282, 318, 321, 337, 345, 353, 357], "ζ = 1/2": [108, 117, 126, 128, 152, 154, 187, 196, 212, 212, 222, 233, 247, 250, 262, 265, 288, 292, 298, 309, 336, 339, 360, 364]}, "(0, 0, ζ)": {"ζ = 0": [0, 0, 0, 131, 131, 153, 153, 204, 226, 235, 235, 239, 242, 251, 251, 257, 288, 288, 305, 333, 333, 346, 355, 355], "ζ = 3/8*": [17, 17, 42, 122, 122, 161, 161, 198, 224, 231, 231, 237, 243, 254, 254, 262, 287, 287, 309, 334, 334, 345, 355, 355], "ζ = 3/4*": [34, 34, 82, 106, 106, 175, 175, 189, 212, 223, 224, 224, 251, 259, 259, 274, 284, 284, 315, 335, 335, 341, 355, 355], "ζ = 9/8*": [52, 52, 89, 89, 120, 180, 188, 188, 199, 206, 216, 216, 262, 265, 265, 279, 279, 285, 319, 336, 336, 336, 356, 356], "ζ = 3/2": [67, 67, 74, 74, 147, 164, 191, 195, 195, 202, 210, 210, 265, 269, 269, 276, 276, 289, 321, 334, 336, 336, 356, 356]}}, "density_of_states": {"bin_width_cm-1": 20, "percent_of_modes": [0, 0, 1, 1, 2, 5, 7, 5, 7, 7, 8, 7, 8, 10, 7, 4, 9, 10, 1]}, "mean_frequency_cm-1": 234, "mean_frequency_by_element_cm-1": {"Mn": 222, "Fe": 215, "Si": 280}, "debye_temperature_of_the_mean_frequency_K": 448, "widest_gap_cm-1": 0, "zero_point_energy_meV_per_atom": 43.5, "vibrational_free_energy_meV_per_atom": {"50 K": 43, "100 K": 41, "200 K": 29, "298 K": 8, "600 K": -100, "1000 K": -300}, "vibrational_entropy_J_per_K_mol_atoms": {"50 K": 1.3, "100 K": 6.0, "200 K": 16.9, "298 K": 25.3, "600 K": 41.7, "1000 K": 54.2}, "isochoric_heat_capacity_J_per_K_mol_atoms": {"50 K": 3.3, "100 K": 11.2, "200 K": 19.5, "298 K": 22.2, "600 K": 24.2, "1000 K": 24.7}, "isochoric_specific_heat_at_298_K_J_per_g_K": 0.458, "mean_on_site_force_constant_N_per_m": {"Mn": 180, "Fe": 169, "Si": 141}, "rms_displacement_along_one_axis_at_298_K_Å": {"Mn": 0.078, "Fe": 0.078, "Si": 0.085}, "rms_displacement_along_one_axis_at_0_K_Å": {"Mn": 0.041, "Fe": 0.041, "Si": 0.05}, "rms_displacement_by_axis_at_298_K_Å": {"Mn": {"c": 0.076, "perpendicular to c": 0.079}, "Fe": {"c": 0.078, "perpendicular to c": 0.078}, "Si": {"c": 0.086, "perpendicular to c": 0.085}}}, "structure": {"cell": {"a": 4.06, "c": 20.027}, "sites": [["Mn", "3a", 0, 0, 0], ["Mn", "3a", 0, 0, 0.2507], ["Mn", "3a", 0, 0, 0.5034], ["Fe", "3a", 0, 0, 0.1233], ["Fe", "3a", 0, 0, 0.6299], ["Fe", "3a", 0, 0, 0.7539], ["Si", "3a", 0, 0, 0.3774], ["Si", "3a", 0, 0, 0.8768]], "relaxed_in": "r²SCAN", "starting_structure": "a calculated one from the Materials Project"}, "ground_state": {"method": "r²SCAN", "program": "dft", "energy_above_hull_meV_per_atom": 73, "magnetic_order": "antiferromagnetic", "kind_of_order_is_decided_in_this_method": false}, "notes_on_the_results": {"notes": ["The zone's boundary is listed only where a wave doubles the cell. The softest mode there has 58% of its kinetic energy on Mn, 28% on Fe and 14% on Si, and moves the atoms mostly perpendicular to c.", "The spectrum has no gap wider than 6 cm⁻¹.", "The forces are those of its calculated antiferromagnetic order at 0 K.", "The remaining notes are on the crystal's structure and ground state.", "The magnetic order is undecided, since the lowest states are too close to rank with confidence."]}, "run_times": {"this_property": ["r²SCAN single point, 113 runs (spin-polarised): from 27 s (16 atoms, 432 k-points) to 13 min (64 atoms, 108 k-points) on 16 vCPUs, summing to 8.5 h.", "phonopy, phonon spectrum and thermal properties from given force constants (8 atoms): 3 s on 4 vCPUs (Intel Xeon).", "phonopy, phonon density of states from given force constants (8 atoms): 2 s on 4 vCPUs (Intel Xeon).", "phonopy, phonon dispersion from given force constants (8 atoms): 2 s on 4 vCPUs (Intel Xeon).", "Together these used 136 vCPU-hours."]}}